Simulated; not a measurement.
{"formula": "Ba3NpTi2O9", "space_group": "P-3m1", "property": "refractive index and optical absorption", "method": {"name": "r²SCAN by independent particles, moved to HSE06's gap, without excitons, local fields, phonons or spin–orbit coupling", "program": "dft", "known_error": "We have no test on magnets, and in our tests on 54 other crystals with direct gaps over 1.2 eV, it missed the refractive index measured below the gap by 3% on average."}, "notes": ["Spin–orbit coupling, which is left out, splits a partly filled f shell, and may change the gap and this spectrum markedly.", "The onsets share the error of HSE06's gap. We have no test on such magnets, and in our tests on four magnetic dioxides of actinides HSE06 missed the measured gap by 0.3 eV on average.", "The remaining notes are on the crystal's structure and ground state.", "A partly filled 5f shell has several states in r²SCAN, and a calculation can end in one that is up to 0.1 eV per atom above the lowest, with another gap and another ranking of the magnetic orders.", "The ground state's moments on neptunium are the spins alone, without the orbital moments that spin–orbit coupling brings. The real moments on neptunium, and their order, may be quite different, or they may vanish.", "r²SCAN puts the filled 5f levels of neptunium too high and the empty ones too low, so the real gap may be much wider than r²SCAN's, as it was by 1.5 to 2 eV in our tests of three dioxides.", "With spin–orbit coupling a gap in r²SCAN is usually too narrow, so it needn't be nearer the real one than the gap without.", "r²SCAN can choose the wrong magnetic order, or give one to a crystal that really has none."], "caution": "Some of these results are doubtful; see the notes after them.", "values": {"refractive_index_at_long_wavelengths": 2.24, "electronic_permittivity": 5.02, "refractive_index_at_589_nm": 2.41, "refractive_index_at_589_nm_by_polarisation": {"across c": 2.39, "along c": 2.44}, "birefringence_at_long_wavelengths": 0.022, "birefringence_at_589_nm": 0.057, "abbe_number": null, "onset_of_direct_absorption_at_1_per_μm_eV": 2.5, "onset_above_band_gap_eV": 0.02, "onset_of_direct_absorption_at_10_per_μm_eV": 2.62, "direct_absorption_at_589_nm_per_μm": 0, "efficiency_of_an_ideal_solar_cell_0.5_μm_thick_by_direct_absorption_percent": 12.4}, "structure": {"cell": {"a": 5.825, "c": 7.205}, "sites": [["Ba", "1a", 0, 0, 0], ["Ba", "2d", "1/3", "2/3", 0.3171], ["Np", "1b", 0, 0, 0.5], ["Ti", "2d", "1/3", "2/3", 0.8412], ["O", "3e", 0.5, 0, 0], ["O", "6i", 0.176, 0.824, 0.6826]], "relaxed_in": "r²SCAN", "starting_structure": "a calculated one from the Alexandria database"}, "ground_state": {"method": "r²SCAN", "program": "dft", "energy_above_hull_meV_per_atom": 19, "magnetic_order": "antiferromagnetic", "kind_of_order_is_decided_in_this_method": false}, "notes_on_the_results": {"notes": ["Every transition is moved up by 1.49 eV, which makes the least direct gap 2.49 eV, as in HSE06. That is also its band gap.", "The transition across r²SCAN's least direct gap is weak: its Kane energy 2|p|²/m is 0.26 eV, as a mean over polarisations (0.26 across c and 0.27 along c). That is summed over the 3 transitions within about 0.03 eV of the lowest. No transition at that point up to 3.0 eV higher has a mean Kane energy of 1 eV.", "Some polarisation reaches 1 per μm at 2.49 eV, and at 2.58 eV all of them do, a spread of 0.09 eV. By axis, it is first reached at 2.50 eV across c and 2.51 eV along c.", "Up to 9 eV, the mean ε₂, smoothed by 0.1 eV, has peaks of 3.0 at 2.8 eV, 1.6 at 3.8 eV and 6.7 at 5.9 eV.", "The mean index rises by 0.4437 from 656 to 486 nm, for an Abbe number of 3.2, which doesn't count, since the crystal absorbs at or near those wavelengths.", "Sunlight (AM1.5G) offers 6.4 mA/cm² above the band gap of 2.49 eV, of which a film 500 nm thick on a mirror, with no reflection at its front, absorbs 6.2. With only the radiative loss of a perfect absorber with that gap, a film's efficiency would be 12.4%. That is as uncertain as the absorption near the edge.", "The shift exceeds the gap that it corrects, so the strength of the absorption near the edge is uncertain. Where that absorption is strong, the index is uncertain too, even at long wavelengths. In a magnet one shift for all transitions is crude, and those within an ion's own shell, which colour many such crystals, are missing. With Np, spin–orbit coupling could lower the edge by anything from almost nothing to about 1.2 eV, and no value from this spectrum is corrected for that. If p, d or f levels of Np form a band edge, spin–orbit coupling mixes them, which can brighten a weak or forbidden transition, though not one that parity forbids, and can shrink the spread between polarisations. r²SCAN misplaces the f levels of Np, so the transitions from or to them are unreliable.", "The order of its spins splits polarisations that the given structure makes alike, so the spread of the onsets is unsure, and the birefringence may owe something to that order.", "The remaining notes are on the crystal's structure and ground state.", "The magnetic order is undecided, since the states that were compared may fill their orbitals differently."]}, "run_times": {"this_property": ["HSE06 single point with band energies (30 atoms, 24 k-points, bands at 5 k-points, spin-polarised): 65 min on 16 vCPUs (Intel Xeon).", "HSE06 single point with band energies (30 atoms, 24 k-points, bands at 5 k-points, spin-polarised): 20 min on 32 vCPUs (Intel Xeon).", "PBEsol+U single point, 2 runs (30 atoms, 9 k-points, spin-polarised): 12 to 15 s each on 4 vCPUs (AMD EPYC).", "PBEsol+U search for the lowest filling of the orbitals (30 atoms, 9 k-points, spin-polarised, light settings): 2.5 min on 4 vCPUs (AMD EPYC).", "r²SCAN single point with independent-particle optics, 2 runs (30 atoms, 108 k-points, spin-polarised): 4.6 min (1 k-point for the optics, 113 empty bands) and 30 min (165 empty bands, k·p interpolation between the k-points) on 32 vCPUs.", "Together these used 47 vCPU-hours."]}}